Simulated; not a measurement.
{"formula": "SrTe", "space_group": "Fm-3m", "property": "the elastic constants, and the bulk, shear and Young's moduli", "method": {"name": "small strains, starting from the crystal as relaxed in vdW-DF3-opt2", "program": "VASP 6.6.1", "run_in": "vdW-DF3-opt2", "as_run": ["VASP strained the relaxed crystal, in vdW-DF3-opt2."], "in_general": "The cell is strained slightly along each independent direction, its atoms are relaxed, and the elastic constants are read from the stresses, in the ground state's own method and magnetic order. The moduli are Hill's means for a dense polycrystal at 0 K. They say how a perfect crystal gives at first, and nothing of when it yields or breaks. Our DFT code, VASP or ABINIT gives the forces and stresses, and our own scripts fit the constants to them. Outside our DFT code they also relax the atoms, and they correct VASP's stress for its cutoff."}, "notes": ["VASP strained the relaxed crystal, in vdW-DF3-opt2."], "structure": {"cell": {"a": 6.64}, "sites": [["Sr", "4a", 0, 0, 0], ["Te", "4b", 0.5, 0.5, 0.5]], "relaxed_in": "vdW-DF3-opt2", "starting_structure": "a calculated one from the Materials Project"}, "values": {"bulk_modulus_in_GPa": 36, "shear_modulus_in_GPa": 22, "Young's_modulus_in_GPa": 56}, "notes_on_the_results": {"notes": ["Elastic constants in GPa (atoms relaxed under strains of about 1%): C₁₁ = 88.4, C₁₂ = 9.5, C₄₄ = 15.1.", "A polycrystal, by Hill's mean: bulk modulus 35.8 GPa, shear modulus 22.4 GPa, Young's modulus 55.6 GPa, Poisson's ratio 0.24."]}, "run_times": {"this_calculation": ["The learned potential PET-OMat, finite-difference Hessian to precondition DFT's relaxation, 2 runs (2 atoms): 1 s each on 4 vCPUs (AMD EPYC).", "VASP, vdW-DF3-opt2 relaxation in a fixed cell for the elastic constants, 2 runs (2 atoms, 6×6×6 k-mesh, 1 step): 17 to 26 s each on 16 vCPUs.", "Together these used 12 vCPU-minutes."]}}